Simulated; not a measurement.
{"formula": "Hf3N4", "space_group": "I-43d", "property": "point defect", "of": {"defect": "C on N's site"}, "method": {"name": "r²SCAN supercell at one k-point, searched from several starting structures in PBEsol, corrected for its size, and set against HSE06's band edges", "program": "VASP 6.6.1, with our DFT code for the band edges and the permittivity, and pydefect 0.10.1 for the correction", "known_error": "Twenty-four acceptors' levels were 0.26 eV from measured ones on average, and mostly too deep; formation energies were 0.5 eV off for Schottky and Frenkel pairs, nearly all in halides, and a like calculation of neutral oxygen vacancies was 0.8 eV off."}, "notes": ["Charges from +1 to −1 were calculated, in a supercell of 56 atoms whose images lie 9.5 Å apart. There, at one mean-value k-point, away from Γ, VASP relaxed eight defect structures with PBEsol, and then, with r²SCAN, the best at each charge that the defect held. A relaxation stops, often at its first step in the second functional, once it is predicted to gain under 4 meV more in the first or 8 meV in the second, and that gain is counted. One that runs out of steps may have up to 50 meV left. The size correction (after Kumagai and Oba) uses a static permittivity of 41.", "Only the nearest neighbours are listed, so longer bonds may be left out.", "The remaining notes are on the crystal's structure and ground state.", "The measured crystal that matches it was made under high pressure, and may be only metastable at normal pressure.", "A real form can lie above another if it is made at high pressure or temperature. DFT can also misrank two forms, as r²SCAN puts rutile above anatase, and hcp Co above bcc.", "The gap in r²SCAN is typically 20 to 30% too narrow, by our tests.", "With spin–orbit coupling a gap in r²SCAN is usually too narrow, so it needn't be nearer the real one than the gap without."], "caution": "Some of these results are doubtful; see the notes after them.", "values": {"host_band_gap_eV": 1.95, "stable_charges": [1, -1], "transition_levels": [{"charges": "+1/-1", "above_valence_band_eV": 0.57, "below_conduction_band_eV": 1.38}], "formation_energy_with_fermi_level_at_valence_band_top_eV": {"+1": 3.66, "0": 4.77, "-1": 4.8}, "formation_energy_with_fermi_level_in_mid_gap_eV": 3.83, "growth_for_these_energies": {"chemical_potentials_from_elements_at_0_K_eV": {"C": -0.71, "N": 0.0}, "in_equilibrium_with": ["solid Hf₄N₅ from Alexandria", "solid Hf₂(CN₂)N₂ from our own calculations"]}}, "structure": {"cell": {"a": 6.708}, "sites": [["Hf", "12a", 0.375, 0, 0.25], ["N", "16c", 0.0649, 0.0649, 0.0649]], "relaxed_in": "r²SCAN", "starting_structure": "a measured one from the Crystallography Open Database"}, "ground_state": {"method": "r²SCAN", "program": "our DFT code", "energy_above_hull_meV_per_atom": 87, "magnetic_order": "none"}, "notes_on_the_results": {"notes": ["Aligned by the mean electrostatic potential, HSE06's valence-band top lies 0.41 eV below r²SCAN's, and its conduction-band bottom 0.18 eV above r²SCAN's, whose gap is 1.36 eV with the supercell's settings. These values leave out spin–orbit coupling, which narrows the ground state's gap by 0.11 eV. Unless it is said below, a deep level stays put while those edges move, so its depth changes by that edge's shift.", "The level (+1/−1) takes more than one electron at once (negative U), and there the charge 0 lies 0.55 eV higher.", "At a charge of −1, it has 6 Hf at 2.21 to 2.42 Å and 3 N at 2.63 Å, where N had 6 Hf at 2.19 to 2.46 Å and 3 N at 2.63 Å. At a charge of +1, it has 2 N at 1.57 to 2.74 Å and 5 Hf at 2.21 to 2.65 Å, where N had 6 Hf at 2.19 to 2.46 Å and 3 N at 2.63 Å (of which 1 Hf is now 2.56 Å away and 1 N is now 2.84 Å away), and lies 0.4 Å off the site.", "By these energies the crystal can't form from N₂ at 1000 K and 1 bar (−1.03 eV for N), so the growth that needs the least of that gas is taken, whether or not it is the best.", "The remaining notes are on the crystal's structure and ground state.", "The crystal lies 87 meV per atom above another structure of this formula, one from OQMD in space group C2/m."]}, "run_times": {"this_property": ["Our DFT code, HSE06 single point with band energies (14 atoms, 5×5×5 k-mesh, bands at 1 k-point): 54 s on 16 vCPUs (AMD EPYC).", "Our DFT code, r²SCAN single point with band energies (14 atoms, 5×5×5 k-mesh, bands at 4 k-points): 10 s on 4 vCPUs (AMD EPYC).", "Our DFT code, r²SCAN DFPT Γ-point phonons, permittivity and Born charges with their ground state (14 atoms, 6×6×6 k-mesh, further k-points of its own for the field's response): 65 s on 16 vCPUs (AMD EPYC).", "pydefect, finite-size charge corrections, 7 runs: 2 to 3 s each on 4 vCPUs (AMD EPYC), summing to 16 s.", "Its runs, timed or not, include those on the perfect crystal, and any on an element, but not those behind its hull of competing phases."]}}